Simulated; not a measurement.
{"formula": "AgRh2F12", "space_group": "P-1", "property": "band gap", "method": {"name": "HSE06, without phonons or spin–orbit coupling", "program": "dft", "known_error": "In our one test on a magnet of a 4d or 5d metal HSE06's gap was about 2 eV wider than the measured one, and in 44 magnetic insulators of 3d metals it missed by 0.7 eV on average."}, "notes": ["The least direct gap is taken within one spin.", "HSE06's band edges were sought on its k-mesh, at points where the ground state's bands lie at or near their edges, and where its own levels pointed to a narrower gap. So a place that symmetry doesn't fix is usually taken from those bands, and is only rough.", "Coordinates of k are in the reciprocal axes of the conventional cell.", "The remaining notes are on the crystal's structure and ground state.", "Without a U, r²SCAN+rVV10 can turn an insulating oxide or halide with moments into a metal.", "r²SCAN+rVV10 can give a metal moments that are too large, or that the real one lacks, and can choose the wrong order."], "caution": "The crystal's structure or ground state is in some doubt; see the notes after the results.", "values": {"band_gap_eV": 1.67, "gap_type": "indirect", "valence_top_at": "zone-boundary point k = (0, 0.5, 0.5)", "conduction_bottom_at": "zone-boundary point k = (0.5, 0, 0)", "least_direct_gap_eV": 1.71, "least_direct_gap_at": "near k = (0.27, −0.2, 0)"}, "structure": {"cell": {"a": 4.954, "b": 5.535, "c": 8.475, "alpha": 75.91, "beta": 90.57, "gamma": 61.66}, "sites": [["Ag", "1a", 0, 0, 0], ["Rh", "2i", 0.25, 0.5137, 0.7363], ["F", "2i", 0.1741, 0.2596, 0.2906], ["F", "2i", 0.2126, 0.2773, 0.6296], ["F", "2i", 0.2419, 0.2822, 0.9366], ["F", "2i", 0.2824, 0.7433, 0.5533], ["F", "2i", 0.3083, 0.7359, 0.8617], ["F", "2i", 0.3075, 0.734, 0.2278]], "relaxed_in": "r²SCAN+rVV10", "starting_structure": "a guess, made by putting other elements into another crystal's structure, and relaxing or resizing it with learned potentials"}, "ground_state": {"method": "r²SCAN+rVV10", "program": "dft", "energy_above_hull_meV_per_atom": 0, "band_gap_eV": 0.0, "magnetic_order": "ferromagnetic", "kind_of_order_is_decided_in_this_method": false}, "notes_on_the_results": {"notes": ["Both edges belong to the minority spin.", "The structure was relaxed as a metal's, since r²SCAN+rVV10 leaves it no gap.", "The remaining notes are on the crystal's structure and ground state.", "The magnetic order is undecided, since the lowest states are too close to rank with confidence.", "The ground state leaves out spin–orbit coupling, which is strong on Rh, and can change or remove the moments, and with them the order and any gap."]}, "run_times": {"this_property": ["HSE06 single point with band energies (15 atoms, 90 k-points, bands at 12 k-points, spin-polarised): 2.0 min on 16 vCPUs (AMD EPYC)."]}}